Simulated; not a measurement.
{"formula": "Rb2Zn3(P2O7)2", "space_group": "P2_1", "property": "Bader charges", "method": {"name": "r²SCAN, with Bader's analysis of the density", "program": "our DFT code", "known_error": "In our tests on over 100 crystals, our DFT code's and VASP's mean charges of an element differed by 0.01 e in the median, and by about 0.3 e at most, in perchlorates, where our DFT code's match a calculation with all the electrons."}, "notes": ["Sites are numbered by element in the order of the structure's list, and are given only where an element's atoms differ by 0.05 e or more.", "A Bader charge is not an oxidation state: in a salt it's usually smaller, and in an alloy it also counts how the atoms share the space.", "Our own script averages the atoms' charges, and gives any maximum of the density on a bond between two like atoms of a non-metal or metalloid to those atoms.", "The remaining notes are on the crystal's structure and ground state.", "The gap in r²SCAN is typically 20 to 30% too narrow, by our tests."], "structure": {"cell": {"a": 7.206, "b": 7.232, "c": 13.242, "beta": 92.36}, "sites": [["Rb", "2a", 0.0531, 0, 0.082], ["Rb", "2a", 0.3886, 0.2571, 0.5919], ["Zn", "2a", 0.208, 0.6339, 0.2369], ["Zn", "2a", 0.2087, 0.7519, 0.5976], ["Zn", "2a", 0.4522, 0.6637, 0.8862], ["P", "2a", 0.1121, 0.9773, 0.3922], ["P", "2a", 0.1656, 0.9653, 0.8087], ["P", "2a", 0.3644, 0.2674, 0.3161], ["P", "2a", 0.4344, 0.2396, 0.8882], ["O", "2a", 0.0045, 0.0699, 0.8528], ["O", "2a", 0.0859, 0.5159, 0.5774], ["O", "2a", 0.1217, 0.864, 0.2969], ["O", "2a", 0.1255, 0.9192, 0.6985], ["O", "2a", 0.1867, 0.183, 0.3693], ["O", "2a", 0.2229, 0.8037, 0.8765], ["O", "2a", 0.2375, 0.9039, 0.4783], ["O", "2a", 0.3423, 0.101, 0.8045], ["O", "2a", 0.3382, 0.4231, 0.8671], ["O", "2a", 0.3441, 0.4755, 0.3315], ["O", "2a", 0.3502, 0.2128, 0.2055], ["O", "2a", 0.3609, 0.7415, 0.1333], ["O", "2a", 0.3928, 0.1606, 0.991], ["O", "2a", 0.469, 0.6854, 0.6257]], "relaxed_in": "r²SCAN", "starting_structure": "a measured one from the Crystallography Open Database"}, "values": {"mean_charges_e": {"Rb": 0.91, "Zn": 1.42, "P": 3.88, "O": -1.54}, "charges_of_unlike_sites_e": {"O1": -1.52, "O2": -1.52, "O3": -1.54, "O4": -1.53, "O5": -1.62, "O6": -1.53, "O7": -1.54, "O8": -1.62, "O9": -1.53, "O10": -1.51, "O11": -1.53, "O12": -1.54, "O13": -1.53, "O14": -1.54}, "mean_basin_volumes_Å3": {"Rb": 27.2, "Zn": 11.1, "P": 2.9, "O": 17.2}}, "ground_state": {"method": "r²SCAN", "program": "our DFT code", "energy_above_hull_meV_per_atom": 0, "magnetic_order": "none"}, "run_times": {"this_property": ["Our DFT code, r²SCAN single point with Bader charges (46 atoms, 60 k-points): 57 s on 16 vCPUs (AMD EPYC)."]}}